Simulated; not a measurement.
{"formula": "C12H7FeNO3S3", "space_group": "P2_1", "property": "Bader charges", "method": {"name": "r²SCAN+rVV10, with Bader's analysis of the density", "program": "our DFT code", "known_error": "In our tests on over 100 crystals, our DFT code's and VASP's mean charges of an element differed by 0.01 e in the median, and by about 0.3 e at most, in perchlorates, where our DFT code's match a calculation with all the electrons."}, "notes": ["Sites are numbered by element in the order of the structure's list, and are given only where an element's atoms differ by 0.05 e or more.", "A Bader charge is not an oxidation state: in a salt it's usually smaller, and in an alloy it also counts how the atoms share the space.", "Our own script averages the atoms' charges, and gives any maximum of the density on a bond between two like atoms of a non-metal or metalloid to those atoms."], "caution": "The crystal's structure or ground state is in some doubt; see the notes after the results.", "values": {"mean_charges_e": {"N": -1.24, "H": 0.07, "Fe": 0.91, "C": 0.24, "O": -1.2, "S": 0.17}, "charges_of_unlike_sites_e": {"C1": -0.22, "C2": 0.01, "C3": 0.39, "C4": -0.43, "C5": -0.02, "C6": 0.43, "C7": -0.01, "C8": 0.0, "C9": -0.15, "C10": 0.96, "C11": 0.96, "C12": 0.96, "S1": 0.02, "S2": 0.3, "S3": 0.2}, "mean_basin_volumes_Å3": {"N": 11.7, "H": 6.6, "Fe": 10.2, "C": 10.3, "O": 20.1, "S": 26.6}}, "structure": {"cell": {"a": 9.055, "b": 7.079, "c": 10.637, "beta": 96.07}, "sites": [["N", "2a", 0.0863, -0.0055, 0.37], ["H", "2a", 0.1121, 0.004, 0.8644], ["H", "2a", 0.1293, 0.5037, 0.2676], ["H", "2a", 0.2212, 0.3612, 0.053], ["H", "2a", 0.2155, 0.6132, 0.0565], ["H", "2a", 0.3476, 1.0038, 0.7656], ["H", "2a", 0.3464, 0.0021, 0.5347], ["H", "2a", 0.3901, 0.4935, 0.0725], ["Fe", "2a", 0.2335, 0.9917, 0.2484], ["C", "2a", 0.0266, 0.4992, 0.4416], ["C", "2a", 0.0263, 0.5014, 0.3107], ["C", "2a", 0.0595, 0.4955, 0.6722], ["C", "2a", 0.1036, 0.4937, 0.8024], ["C", "2a", 0.1097, 0.0023, 0.7625], ["C", "2a", 0.1069, 0.9978, 0.5009], ["C", "2a", 0.2427, 1.0021, 0.7064], ["C", "2a", 0.2427, 0.0004, 0.5765], ["C", "2a", 0.2765, 0.4905, 0.0276], ["C", "2a", 0.3299, 0.1951, 0.3054], ["C", "2a", 0.3472, 0.8174, 0.3281], ["C", "2a", 0.3286, -0.023, 0.1145], ["O", "2a", 0.4029, 0.3217, 0.3401], ["O", "2a", 0.3818, -0.0323, 0.0209], ["O", "2a", 0.4316, 0.714, 0.3785], ["S", "2a", 0.0382, 0.9884, 0.1073], ["S", "2a", 0.179, 0.4986, 0.5549], ["S", "2a", 0.2896, 0.4971, 0.8601]], "relaxed_in": "r²SCAN+rVV10", "starting_structure": "a measured one from the Crystallography Open Database"}, "ground_state": {"method": "r²SCAN+rVV10", "program": "our DFT code", "energy_above_hull_meV_per_atom": 288, "magnetic_order": "none"}, "notes_on_the_results": {"notes": ["The basins leave out 2% of the cell, where the density is under 0.001 electrons per bohr³.", "The remaining notes are on the crystal's structure and ground state.", "The crystal's relaxation moved far from the starting structure.", "Its volume ends 7% smaller than in the measured structure from which it began. The calculation leaves out thermal and zero-point expansion.", "In our tests on crystals of molecules, so narrow a gap in r²SCAN+rVV10 was typically 40 to 50% narrower than HSE06's."]}, "run_times": {"this_property": ["Our DFT code, r²SCAN+rVV10 single point with Bader charges (54 atoms, 60 k-points): 50 s on 16 vCPUs (AMD EPYC)."]}}